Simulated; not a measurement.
{"material": "amorphous Hf₈₂Zr₁₈ oxide", "nominal_atomic_percent": {"Hf": 27.33, "O": 66.67, "Zr": 6.0}, "how_its_cells_were_made": "The learned potential PET-MAD-S 1.6 cooled 6 melts of about 100 atoms (starting temperature 4000 to 4400 K) at 89 to 290 K/ps, with its pressure corrected to DFT's, to 45% of their starting temperature, and then to 300 K in a few ps. VASP, in r²SCAN+rVV10 without spin, then relaxed each glass's atoms and volume at 0 K. Springs kept the hot anions from pairing. So fast a quench leaves more disorder than a real glass has, and the composition may really crystallise or unmix.", "cell": "Number 3 of 6. One cell's values scatter about the glass's.", "atoms_in_the_cell": {"Hf": 27, "O": 66, "Zr": 6}, "structure": {"method": "A learned potential's quench, last relaxed in r²SCAN+rVV10 by our DFT code.", "cubic_cell_side_angstrom": 10.636, "positions_angstrom": {"Hf": [[8.13, 5.63, 2.02], [10.36, 0.92, 8.18], [7.33, 3.18, 8.51], [6.04, 5.64, 4.93], [5.09, 6.35, 1.69], [6.82, 2.74, 3.39], [0.9, 6.78, 8.53], [2.96, 0.75, 10.05], [2.1, 3.8, 9.13], [8.55, 6.08, 9.48], [10.13, 3.48, 0.19], [8.02, 8.28, 7.2], [3.19, 8.05, 10.17], [10.21, 8.63, 0.33], [8.45, 0.81, 0.34], [1.89, 1.63, 5.57], [2.32, 8.94, 2.65], [0.42, 9.06, 5.42], [10.33, 4.14, 7.05], [6.45, 8.19, 10.09], [10.24, 3.83, 3.68], [5.59, 10.37, 1.83], [5.16, 3.06, 0.6], [5.0, 5.65, 8.32], [8.1, 0.8, 5.82], [10.08, 0.67, 3.12], [7.95, 8.24, 4.07]], "O": [[7.04, 6.55, 0.58], [7.08, 1.29, 1.97], [3.4, 2.78, 10.31], [0.11, 4.41, 9.07], [9.89, 10.43, 9.86], [9.22, 2.23, 6.91], [3.06, 3.3, 5.34], [1.36, 3.87, 0.55], [1.24, 1.67, 9.48], [3.13, 7.23, 1.58], [10.33, 6.53, 10.51], [5.89, 4.25, 9.6], [8.48, 8.17, 9.93], [4.11, 9.65, 9.41], [8.55, 4.65, 7.96], [7.04, 9.62, 5.83], [9.21, 10.2, 4.5], [4.7, 2.41, 2.57], [6.59, 6.69, 3.21], [6.17, 4.12, 7.04], [0.86, 0.15, 6.52], [6.75, 1.93, 10.06], [4.81, 6.74, 10.13], [9.4, 10.07, 1.67], [4.74, 0.93, 0.38], [9.14, 2.17, 9.48], [9.6, 7.0, 7.95], [10.28, 4.85, 5.25], [6.63, 1.52, 7.44], [2.45, 9.96, 0.84], [6.84, 6.78, 8.43], [3.9, 4.71, 1.39], [8.41, 4.48, 0.1], [5.24, 8.49, 1.15], [2.21, 5.88, 10.0], [3.32, 7.17, 8.19], [9.42, 8.02, 5.53], [4.21, 8.67, 5.82], [8.09, 4.43, 3.72], [0.79, 7.88, 1.8], [0.78, 2.15, 3.98], [3.78, 0.91, 5.66], [3.74, 4.04, 7.94], [8.82, 2.07, 4.12], [5.47, 3.72, 4.64], [6.58, 9.56, 3.37], [6.88, 10.11, 0.11], [6.37, 4.29, 1.89], [4.66, 6.04, 6.31], [1.26, 8.09, 6.94], [1.24, 8.49, 9.67], [1.14, 2.65, 7.19], [9.04, 10.2, 7.3], [1.67, 4.67, 3.14], [4.33, 5.88, 3.7], [7.21, 7.07, 5.69], [6.54, 9.3, 8.32], [4.1, 1.34, 8.26], [1.45, 5.35, 7.22], [8.93, 7.4, 2.57], [1.9, 7.94, 4.45], [10.08, 4.86, 1.94], [6.36, 1.34, 4.85], [4.05, 10.0, 3.18], [1.1, 10.25, 3.69], [9.71, 2.04, 1.56]], "Zr": [[2.97, 7.2, 6.12], [5.15, 10.14, 4.96], [5.74, 0.38, 8.98], [1.45, 5.78, 1.36], [4.67, 2.75, 6.59], [3.61, 3.99, 3.41]]}}, "density": {"method": "The volume that VASP's r²SCAN+rVV10 gave after the learned potential's quench.", "known_error": "It was 4% from the measured density (root mean square) in 45 oxide glasses and dense films.", "g_per_cm3": 8.86}, "thermal_conductivity": {"method": "Calculated by the harmonic theory of Allen and Feldman, in r²SCAN+rVV10 without spin, by our plane-wave PAW DFT code. That relaxed the cell's atoms again at its volume, to 0.003 eV/Å, and found its force constants by perturbation theory, at 500 eV and Γ. They were interpolated to 4×4×4 wavevectors, with the long-ranged forces of the Born charges. A mode's diffusivity sums its couplings to the others by the heat flux, and we gave that sum's delta function a Gaussian's standard deviation of 1.2 meV, which is four spacings of the lower half of the modes. The modes have Bose–Einstein statistics, and the structure is frozen at every temperature. Anharmonicity, the long free paths of sound waves, any electrons' heat and a film's interfaces are left out.", "known_error": "It usually reads low, and it failed its check on films. For about 55 bulk oxide glasses at room temperature, it gave a median 0.8 of the measured value, and 0.65 to 1.1 for eight in ten. About a quarter of those were measured as diffusivities, which we multiplied by our own heat capacities. For 19 oxide and nitride films the median was 0.8 too, but that range was 0.5 to 1.6, and it predicted the changes between one laboratory's films no better than assuming none. In–Zn and In–Ga–Zn oxides read 0.45 to 0.75, and no oxide of Hf or Zr could be checked. Other temperatures are nearly unchecked, and the cold values can be much lower still, as Si₃N₄'s was at 100 K.", "at_300_k_w_per_m_k": 0.895, "along_x_y_and_z_at_300_k_w_per_m_k": [0.919, 0.887, 0.88], "by_temperature_w_per_m_k": {"100 K": 0.433, "150 K": 0.603, "200 K": 0.733, "250 K": 0.827, "300 K": 0.895, "400 K": 0.979, "500 K": 1.03, "600 K": 1.05}}, "dielectric_response": {"method": "Perturbation theory in r²SCAN+rVV10 by our DFT code, on a shifted 2×2×2 mesh, with the ions' part from the harmonic modes at Γ. One soft mode can dominate that part in a cell.", "known_error": "These weren't themselves checked against measurements. In 356 oxide cells both constants were a median 2% above those of a method in VASP, whose static constant erred by about 25% against measured oxides. That one was 1.6 to 1.8 times too high for five of nine films with much La or Zr, and only 0.4 to 0.6 of the four highest measured constants, those of Nb₂O₅, SrTa₂O₆, LaLuO₃ and a bismuth borate.", "electronic_dielectric_constant": 4.52, "static_dielectric_constant": 24.7, "mean_born_charges_e": {"Hf": 5.01, "O": -2.51, "Zr": 5.11}}, "notes_on_the_results": {"remarks": ["1 of the 6 melts showed Bragg peaks at first, and ended amorphous only when cooled again, faster."]}, "run_times": ["r²SCAN+rVV10 relaxation, perturbation theory with a field and Allen–Feldman sums in our DFT code (99 atoms): 783 s on 16 vCPUs (AMD EPYC)."]}